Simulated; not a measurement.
{"formula": "MgVRhIr", "space_group": "P4mm", "property": "optical response and colour of a metal", "method": {"name": "r²SCAN", "program": "dft", "known_error": "In our tests on 21 metals, its reflectance near 633 nm missed the measured one by 4 percentage points in the median, but by 19 to 28 in copper, TiN and AuAl₂, and in an earlier test by 38 in VN."}, "notes": ["The spectrum is that of independent particles, without local fields or spin–orbit coupling. The free electrons' damping isn't calculated, but taken as 0.1 eV. The transitions between bands are smeared by 0.1 eV, and their lifetimes, which would smooth peaks and dips, are left out.", "A reflectance is a flat surface's at normal incidence, and the colour is that of its mirror reflection in daylight. They and ε are means over polarisations. The film is free-standing and has that mean ε, and the sunlight is AM1.5G. The sphere is far smaller than the wavelength, and a value for a range is a mean over photon energy. The dip is the lowest clear local minimum from 390 to 750 nm, and its place is only rough.", "These are the figures of the magnetic order that is given, and can change much with that order. The plasma energy and colour can be far off if the moments are false.", "The lowest plasmon is taken as the first energy at which ε₁ rises through zero with an ε₂ under 2, or under 5 if that zero is sharp. The strongest peak of energy loss can lie far higher. Over 8 eV ε₁ often grazes zero, so the plasmon can be many eV wide, and another zero could have counted. Its energy hasn't been tested against measurement.", "The remaining notes are on the crystal's structure and ground state.", "r²SCAN can give a metal moments that are too large, or that the real one lacks, and can choose the wrong order."], "caution": "The crystal's structure or ground state is in some doubt; see the notes after the results.", "structure": {"cell": {"a": 2.915, "c": 6.735}, "sites": [["Mg", "1a", 0, 0, 0], ["V", "1a", 0, 0, 0.4986], ["Rh", "1b", 0.5, 0.5, 0.2663], ["Ir", "1b", 0.5, 0.5, 0.7283]], "relaxed_in": "r²SCAN", "starting_structure": "a calculated one from the Alexandria database"}, "values": {"unscreened_plasma_energy_of_free_electrons_eV": 5.33, "least_unscreened_plasma_energy_over_polarisations_eV": 4.55, "polarisation_of_plasmon_and_onset": "along c", "lowest_plasmon_eV": 10.42, "interband_onset_eV": null, "reflectance_percent": {"450 nm": 54, "550 nm": 57, "633 nm": 55, "650 nm": 55}, "permittivity_at_633_nm": {"ε1": 4.8, "ε2": 25}, "dip_in_reflectance": {"wavelength_nm": 450, "reflectance_percent": 54}, "interband_ε2": {"0.5 eV": 37, "0.75 eV": 40, "1 eV": 28, "1.25 eV": 27, "1.5 eV": 29, "2 eV": 25, "3 eV": 21, "5 eV": 9.4}, "colour_CIELAB": {"L*": 80, "a*": -3, "b*": 2, "C*": 4}, "sunlight_absorbed_by_an_opaque_piece_percent": 40, "daylight_through_a_10_nm_film_percent": 16, "width_of_hyperbolic_range_eV": 0.0, "absorption_of_a_small_sphere_in_water_um2_per_um3": {"400 to 700 nm": 11, "700 to 1350 nm": 4.5}, "mean_interband_ε2_from_800_to_2500_nm": 32}, "ground_state": {"method": "r²SCAN", "program": "dft", "energy_above_hull_meV_per_atom": 35, "magnetic_order": "ferromagnetic", "kind_of_order_is_decided_in_this_method": false}, "notes_on_the_results": {"notes": ["The free electrons' plasma energy is 5.33 eV (4.6 across c and 6.6 along c). The plasmon is given for light polarised along c, where the crystal conducts best. That polarisation's ε₁ first rises through zero at 1.88 eV, but with an ε₂ of 17 that is too damped to count as a plasmon. The lowest zero that is sharp, or has little loss, is the plasmon at 10.42 eV.", "For light polarised along c, the ε₂ of the transitions between bands is already over 1 at 0.3 eV, the lowest energy that is looked at, so no onset is given. A clear window, in which it stays under 1 just above the plasmon, is looked for only where the plasmon lies under 5 eV.", "At 633 nm, depending on the polarisation, it reflects 57% across c and 50% along c, a contrast of 6 points by the unrounded values.", "The absorption of a small sphere of it in water has no strong, clear peak between 0.5 and 5 eV, but rises to 56 μm² per μm³ by 5 eV. The sphere's plasmon needs ε₁ near −3.5 and a small ε₂.", "From 0.92 eV to 1.88 eV, ε₁ is negative for one polarisation and positive for another, and that is the widest of several such stretches. But to count as hyperbolic it has to be larger in size than ε₂ in both, and no such range is 0.05 eV wide. Within that stretch it comes nearest at 1.20 eV, where ε is 13 + 31i across c and −21 + 21i along c.", "The remaining notes are on the crystal's structure and ground state.", "The magnetic order is undecided, since the lowest states are too close to rank with confidence."]}, "run_times": {"this_property": ["r²SCAN single point with independent-particle optics (4 atoms, 4,096 k-points, 64 bands, k·p interpolation between the k-points, spin-polarised): 3.4 min on 4 vCPUs (AMD EPYC)."]}}